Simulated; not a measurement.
{"formula": "CoPdPt2O6", "space_group": "Cmmm", "property": "surface energy and band edges", "of": {"face": "(1 1 0)", "terminations": ["O, with PdPt at 0.49 Å beneath it as cut", "2 O, with CoPt at 0.88 Å beneath it as cut"]}, "method": {"name": "r²SCAN+U (U = 2.3 eV on Co) on a slab", "program": "dft"}, "notes": ["The cut breaks 5.2 Co–O (2.39 Å), 5.2 Pd–O (1.97 Å) and 5.2 Pt–O (2.03 Å) bonds per nm², for the two new faces together.", "The slab's two sides differ, so its energy and stress are their means, and any pair of numbers is in the order of the terminations.", "With a U, the d or f electrons at a face may have several states, and no other was sought.", "The slab is bare and stoichiometric. A learned potential (PET-OMat) chose its cut.", "The values leave out spin–orbit coupling.", "The remaining notes are on the crystal's structure and ground state.", "In our tests on oxides, the gap in r²SCAN with a U missed measured ones by 0.5 eV on average, and was about as often too wide as too narrow.", "r²SCAN+U can choose the wrong magnetic order, or give one to a crystal that really has none."], "caution": "Some of these results are doubtful; see the notes after them.", "structure": {"cell": {"a": 7.051, "b": 9.942, "c": 3.17}, "sites": [["Co", "2a", 0, 0, 0], ["Pd", "2b", 0.5, 0, 0], ["Pt", "4f", 0.25, 0.25, 0.5], ["O", "4j", 0, 0.1483, 0.5], ["O", "8p", 0.2131, 0.3721, 0]], "relaxed_in": "r²SCAN+U (U = 2.3 eV on Co)", "starting_structure": "a calculated one from the Open Quantum Materials Database", "slab": {"atoms": 60, "thickness_A": 17.3, "surface_cell": {"a": 6.34, "b": 6.87, "gamma": 117.5}}}, "values": {"mean_surface_energy_J_per_m2": null, "ionisation_energy_eV": null, "electron_affinity_eV": null}, "ground_state": {"method": "r²SCAN+U", "program": "dft", "energy_above_hull_meV_per_atom": 0, "magnetic_order": "antiferromagnetic"}, "notes_on_the_results": {"notes": ["As cut, the slab has an electric field inside, from a polar cut or from charge that passes between its sides, and it wasn't relaxed. Another termination of this face needn't have one. Such a field tilts a slab's levels, and makes its energy depend on its thickness. So its figures are unreliable, and none is given as a value."], "on_the_method": {"known_error": "None applies, since it gives no value."}}, "run_times": {"this_property": ["The learned potential PET-OMat, first guess at the structure, which DFT may not use (20 atoms): 6 s on 4 vCPUs (AMD EPYC).", "The learned potential PET-OMat, screening and relaxations of candidate slabs, 4 runs: from 69 s (at most 96 atoms, 1 face) to 4.6 min (at most 186 atoms, 4 faces) on 16 vCPUs, summing to 11 min.", "r²SCAN+U relaxation in a fixed cell, 8 runs (spin-polarised): from 57 s (20 atoms, 175 k-points, 5 steps) to 8.5 min (60 atoms, 16 k-points, cell with vacuum, 7 steps) on 16 vCPUs, summing to 30 min.", "r²SCAN+U single point, 12 runs (spin-polarised): from 12 s (20 atoms, 150 k-points) to 30 min (60 atoms, 81 k-points, cell with vacuum) on 16 vCPUs, summing to 70 min.", "r²SCAN+U single point with band energies (60 atoms, 25 k-points, bands at 20 k-points, spin-polarised, cell with vacuum): 4.7 min on 16 vCPUs (Intel Xeon).", "r²SCAN+U single point with band energies, 2 runs (20 atoms, bands at 1 k-point, spin-polarised): 22 s (75 k-points) and 25 s (45 k-points) on 4 vCPUs (Intel Xeon).", "HSE06 single point with band energies (20 atoms, 45 k-points, bands at 2 k-points, spin-polarised): 56 s on 16 vCPUs (Intel Xeon).", "HSE06 single point (40 atoms, 9 k-points, spin-polarised, cell with vacuum): 50 min on 16 vCPUs (Intel Xeon).", "Together these used 45 vCPU-hours.", "These runs were for 4 cuts of its faces together."]}}